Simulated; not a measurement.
{"formula": "NaScCr2O8·2H2O", "space_group": "C2/c", "property": "refractive index and optical absorption", "method": {"name": "r²SCAN by independent particles, moved to HSE06's gap, without excitons, local fields, phonons or spin–orbit coupling", "program": "dft", "known_error": "In our tests on 54 crystals with direct gaps over 1.2 eV, it missed the refractive index measured below the gap by 3% on average, while Abbe numbers were about a quarter too high, and absorption near the edge was often only half the measured."}, "notes": ["The chromate ion also absorbs light below this gap, by an excitation within the ion, so the gap is no edge of absorption. The onsets and the Abbe number are then too high, and the index too low.", "The onsets share the error of HSE06's gap. We have no test on chromates, and in our tests on 35 oxides of other early transition metals with wide gaps, HSE06 lay 1.0 eV above the measured edge of absorption on average.", "Coordinates of k are in the reciprocal axes of the conventional cell.", "The remaining notes are on the crystal's structure and ground state.", "In a chromate or an alkali metal's vanadate, the gap in r²SCAN can be too wide, as four were by 15 to 23% in our tests."], "structure": {"cell": {"a": 14.386, "b": 5.525, "c": 10.844, "beta": 111.59}, "sites": [["Na", "4e", 0, 0.6955, 0.25], ["Sc", "4c", 0.25, 0.25, 0], ["Cr", "8f", 0.0898, 0.2339, 0.4537], ["O", "8f", 0.0258, 0.2855, 0.1315], ["O", "8f", 0.1081, 0.2319, 0.6095], ["O", "8f", 0.1234, 0.0354, 0.9111], ["O", "8f", 0.1571, 0.4554, 0.4219], ["O", "8f", 0.22, 0.2677, 0.1765], ["H", "8f", 0.1525, 0.2743, 0.1786], ["H", "8f", 0.2283, 0.2236, 0.7344]], "relaxed_in": "r²SCAN", "starting_structure": "a calculated one from the Open Quantum Materials Database"}, "values": {"refractive_index_at_long_wavelengths": 1.97, "electronic_permittivity": 3.88, "refractive_index_at_589_nm": 2.05, "refractive_index_at_589_nm_by_polarisation": {"at 21° from c": 1.99, "along b": 2.04, "at 42° from a": 2.11}, "birefringence_at_long_wavelengths": 0.105, "birefringence_at_589_nm": 0.114, "abbe_number": 17, "onset_of_direct_absorption_at_1_per_μm_eV": 4.22, "onset_above_band_gap_eV": 0.02, "onset_of_direct_absorption_at_10_per_μm_eV": 4.32, "direct_absorption_at_589_nm_per_μm": 0, "efficiency_of_an_ideal_solar_cell_0.5_μm_thick_by_direct_absorption_percent": 0.0}, "ground_state": {"method": "r²SCAN", "program": "dft", "energy_above_hull_meV_per_atom": 0, "magnetic_order": "none"}, "notes_on_the_results": {"notes": ["Every transition is moved up by 1.13 eV, which makes the least direct gap 4.21 eV, as in HSE06. That is also its band gap, to within 0.02 eV.", "The transition across r²SCAN's least direct gap, at a point near k = (0.78, 0, −0.28), is weak: its Kane energy 2|p|²/m is 0.03 eV, as a mean over polarisations. That is summed over the 2 transitions within about 0.03 eV of the lowest. The first transition at that point whose mean Kane energy is 1 eV or more lies 0.17 eV higher.", "Some polarisation reaches 1 per μm at 4.21 eV, and at 4.29 eV all of them do, a spread of 0.08 eV. The first polarisation lies along b and the last at 11° from a, 90° apart.", "Up to 11 eV, the mean ε₂, smoothed by 0.1 eV, has peaks of 7.4 at 4.6 eV, 3.9 at 6.6 eV and 5.2 at 7.7 eV."]}, "run_times": {"this_property": ["HSE06 single point with band energies (36 atoms, 16 k-points, bands at 6 k-points): 34 s on 16 vCPUs (Intel Xeon).", "r²SCAN single point with independent-particle optics (36 atoms, 50 k-points, 235 bands, k·p interpolation between the k-points): 36 s on 16 vCPUs (Intel Xeon).", "r²SCAN single point with independent-particle optics (36 atoms, 50 k-points, 1 k-point for the optics, 83 empty bands): 27 s on 16 vCPUs (Intel Xeon).", "Together these used 26 vCPU-minutes."]}}